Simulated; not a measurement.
{"formula": "CsCd2ScBr8", "space_group": "C2/m", "property": "Bader charges", "method": {"name": "r²SCAN+rVV10, with Bader's analysis of the density", "program": "our DFT code", "known_error": "In our tests on over 100 crystals, our DFT code's and VASP's mean charges of an element differed by 0.01 e in the median, and by about 0.3 e at most, in perchlorates, where our DFT code's match a calculation with all the electrons."}, "notes": ["A Bader charge is not an oxidation state: in a salt it's usually smaller, and in an alloy it also counts how the atoms share the space.", "Our own script averages the atoms' charges, and gives any maximum of the density on a bond between two like atoms of a non-metal or metalloid to those atoms.", "The remaining notes are on the crystal's structure and ground state.", "The gap of a halide in r²SCAN+rVV10 is typically 25 to 35% too narrow, by our tests."], "values": {"mean_charges_e": {"Cs": 0.87, "Cd": 1.04, "Sc": 1.93, "Br": -0.61}, "mean_basin_volumes_Å3": {"Cs": 40.1, "Cd": 20.8, "Sc": 10.3, "Br": 37.7}}, "structure": {"cell": {"a": 11.17, "b": 7.504, "c": 9.832, "beta": 101.33}, "sites": [["Cs", "2a", 0, 0, 0], ["Cd", "4i", 0.3823, 0, 0.7072], ["Sc", "2c", 0, 0, 0.5], ["Br", "4i", 0.2294, 0, 0.4685], ["Br", "4i", 0.3235, 0, 0.9416], ["Br", "8j", 0.0496, 0.2452, 0.6968]], "relaxed_in": "r²SCAN+rVV10", "starting_structure": "a calculated one from the Alexandria database"}, "ground_state": {"method": "r²SCAN+rVV10", "program": "our DFT code", "energy_above_hull_meV_per_atom": 87, "magnetic_order": "none"}, "notes_on_the_results": {"notes": ["The basins leave out 3% of the cell, where the density is under 0.001 electrons per bohr³."]}, "run_times": {"this_property": ["Our DFT code, r²SCAN+rVV10 single point with Bader charges (12 atoms, 100 k-points): 14 s on 16 vCPUs (Intel Xeon)."]}}